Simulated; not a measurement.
{"formula": "Cd2GeSe4", "space_group": "I-42m", "property": "band gap", "method": {"name": "HSE06, without phonons or spin–orbit coupling, but for the values that name the coupling", "program": "dft", "known_error": "In our tests on 150 semiconductors to which it gave 1 to 4 eV, HSE06 missed the measured gap by 0.3 eV on average, and was up to about 1 eV too narrow in ionic ones."}, "notes": ["In our tests on 16 gaps under 4 eV, HSE06 with the coupling was 0.2 eV narrower than measured on average, and it can be 1 eV narrower in an ionic crystal.", "Coordinates of k are in the reciprocal axes of the conventional cell."], "caution": "The crystal's structure or ground state is in some doubt; see the notes after the results.", "structure": {"cell": {"a": 6.107, "c": 10.481}, "sites": [["Cd", "4d", 0, 0.5, 0.25], ["Ge", "2a", 0, 0, 0], ["Se", "8i", 0.2427, 0.2427, 0.1044]], "relaxed_in": "r²SCAN+rVV10", "starting_structure": "a calculated one, made by putting other elements into a structure from the Materials Project or the Crystallography Open Database and relaxing it with the learned potential PET-OMat"}, "values": {"band_gap_eV": 2.35, "gap_type": "indirect, but nearly direct", "valence_top_at": "zone-boundary point k = (0.5, 0.5, 0)", "conduction_bottom_at": "Γ", "least_direct_gap_eV": 2.37, "least_direct_gap_at": "Γ", "band_gap_with_spin_orbit_eV": 2.29}, "ground_state": {"method": "r²SCAN+rVV10", "program": "dft", "energy_above_hull_meV_per_atom": 10, "band_gap_eV": 1.8, "magnetic_order": "none"}, "notes_on_the_results": {"notes": ["The gap with spin–orbit coupling is HSE06's, less the 0.06 eV that the coupling takes from the gap in r²SCAN on this structure.", "In r²SCAN the coupling makes the gap direct.", "The remaining notes are on the crystal's structure and ground state.", "The crystal lies 10 meV per atom above another structure of this formula, one built by analogy with a form of Hg₂GeSe₄, in space group I-4."]}, "run_times": {"this_property": ["HSE06 single point with band energies (7 atoms, 75 k-points, bands at 5 k-points): 32 s on 16 vCPUs (Intel Xeon 6975P-C).", "r²SCAN single point, 2 runs (7 atoms): 10 s (75 k-points) and 12 s (200 k-points) on 4 vCPUs (Intel Xeon).", "r²SCAN single point with band energies, 2 runs (7 atoms, 75 k-points): 15 s (bands at 14 k-points) and 20 s (bands at 49 k-points) on 4 vCPUs (Intel Xeon).", "r²SCAN+SOC single point with band energies (7 atoms, 75 k-points, with a search for the band edges over many further k-points): 39 s on 16 vCPUs (Intel Xeon).", "Together these used 23 vCPU-minutes.", "Of these, the runs added for a study of the band edges with spin–orbit coupling (methods run: r²SCAN, r²SCAN+SOC) used 14 vCPU-minutes.", "A calculation may also rest on runs that weren't added for it."]}}